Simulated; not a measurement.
{"material": "amorphous SiO₂/largely crystalline HfO₂ with an oxide layer of 75% In and 25% V", "family": "dipole layers between amorphous silica and largely crystalline hafnia", "design": {"dopant": "In", "codopant": "V", "share": 25}, "added_cations_1e14_per_cm2": {"In": 5.44, "V": 1.81}, "method": "Learned potentials made this structure. NEP89 quenched the two films, and PET-MAD relaxed them, and then, with every mass set to 25 u, melted the middle of the stack at 5000 K, held it at 3200 K for 4.5 ps, cooled it to 1400 K in 9 ps and then to 100 K, and relaxed it. r²SCAN at 500 eV (PAW, Γ point, dipole correction) then relaxed it for up to 12 steps, towards 0.12 eV/Å. Atoms tagged 0 stayed where the potentials put them, and those tagged 2 moved as one body. The undoped stacks' and crystalline oxides' values were calculated beforehand in the DFT code, with the same PAW files. A threshold shift is the vacuum step of a blank, which is the same stack with a layer of HfO₂, less this stack's.", "check_against_measurements": "This method missed its check: for six elements, differences between mean shifts were 0.32 V off, where 0.25 was allowed and predicting no change gives 0.44. That supports a large change's direction, and not its size. The other quantities are unchecked. No measured shift was compared for In. No measured shift was compared for V.", "limits": "There is no silicon channel, gate metal or fixed charge, and the layer was put at the interface by hand. The potentials have no explicit long-range electrostatics. PET-MAD's energies favour large dipoles more than r²SCAN's do, so it probably exaggerates differences between layers. The slab's free faces can set its gap. The melt's height is fixed by an assumed volume for each oxide, which the added thickness mostly repeats.", "note": "This is one small glass. Its step scatters from glass to glass by 0.6 to 1.2 V, depending on the layer, so only the mean of many is a prediction. A state's shares are as the DFT code divides it among the atoms, and another division would give other shares.", "zero_of_the_shifts": "The blank only adds HfO₂ to HfO₂, which should shift nothing, yet its vacuum step lies 0.26 ± 0.05 V from that of the stack with no layer, for an unknown cause. So the zero of these shifts is unsure by about that much, and those from the blank were mostly more negative than the measured ones. This layer's mean shift is negative from the blank and positive from the stack with no layer, so the calculation doesn't show which way it moves a threshold.", "threshold_shift_of_all_cells_V": {"mean": -0.093, "standard_error": 0.066, "cells": 123, "mean_from_the_stack_with_no_layer": 0.174}, "r2SCAN": {"vacuum_step_hafnia_less_silica_eV": -2.062, "slab_gap_eV": 2.99, "highest_filled_state_shares": {"O": 0.95, "Si": 0.03, "Hf": 0.0, "V": 0.0, "In": 0.01}, "lowest_empty_state_shares": {"O": 0.28, "Si": 0.0, "Hf": 0.02, "V": 0.69, "In": 0.01}, "threshold_shift_V": 0.286, "largest_force_left_eV_per_angstrom": 0.114, "dopants": {"In": {"effective_coordination_number": 4.27, "oxygen_bond_angstrom": 2.084, "share_of_its_oxygens_on_Si": 0.36, "share_of_its_oxygens_on_Hf": 0.56}, "V": {"effective_coordination_number": 3.9, "oxygen_bond_angstrom": 1.707, "share_of_its_oxygens_on_Si": 0.12, "share_of_its_oxygens_on_Hf": 0.38}}, "Si_O_Si_bridges": 39, "oxygens_on_one_Si": 18, "O_O_bonds": 0}, "structure_from_the_learned_potentials": {"cell_angstrom": [10.5, 10.5, 30.0], "elements": "O O Si O Si Si Si O O O O Si O O O O O O O Si O Si O Si O Si Si O O Si O Si O O O O O Si O O Si O Si Si O O Si O O O O Si Si O O O Si O Si O O O O O O O O Si O Si Si O O O O O Hf O O Hf Hf Hf O O Hf O O O O O Hf O O Hf Hf Hf Hf O O O O O Hf O Hf O O O Hf O O O O O O O Hf Hf Hf Hf Hf O Hf Hf O O O O O O Hf O O Hf O O O Hf O O Hf O O O V O O In In O O O In O O In O O O O O O In In V O", "tags": "1010111001001001011010101001001001000011101110100000010011100111011000101121211111112112222112121211112112212112222211111121211111112111122111111111111111111111111111", "positions_angstrom": [[3.616, 1.357, 10.127], [4.858, 1.587, 7.738], [4.875, 6.721, 9.605], [4.294, 5.002, 6.817], [0.733, 3.217, 11.338], [2.576, 0.86, 11.288], [9.743, 6.396, 14.178], [9.667, 4.363, 6.221], [8.791, 8.791, 8.365], [2.046, 4.142, 11.128], [9.619, 6.216, 7.884], [8.195, 3.984, 6.842], [2.087, 6.676, 11.996], [8.882, 0.385, 5.27], [7.023, 5.058, 6.486], [10.138, 3.658, 10.234], [2.601, 3.229, 6.005], [2.277, 3.046, 18.085], [7.559, 3.061, 10.875], [2.325, 1.642, 6.106], [0.812, 5.977, 17.268], [7.65, 1.052, 6.116], [1.982, 4.532, 15.112], [9.894, 7.629, 8.621], [5.465, 7.788, 10.62], [5.708, 5.776, 7.074], [1.197, 8.036, 6.345], [4.332, 3.553, 16.661], [0.794, 8.129, 7.942], [0.125, 5.529, 6.791], [6.354, 10.181, 11.295], [8.999, 10.402, 8.37], [2.305, 1.253, 7.709], [6.194, 5.022, 15.144], [0.942, 1.291, 5.363], [7.701, 0.554, 7.668], [5.988, 5.991, 8.661], [3.509, 1.893, 8.616], [6.044, 8.276, 13.135], [7.912, 8.0, 11.388], [2.992, 5.35, 11.579], [0.524, 9.231, 5.492], [6.424, 8.627, 11.595], [0.028, 7.203, 17.978], [0.078, 3.396, 12.769], [8.339, 3.732, 8.439], [4.036, 1.21, 14.118], [3.242, 3.494, 8.625], [4.696, 9.592, 7.182], [5.389, 7.23, 6.412], [7.774, 2.646, 6.063], [4.857, 0.524, 6.481], [4.173, 8.086, 7.09], [8.262, 5.532, 10.388], [3.883, 7.493, 8.583], [3.593, 0.827, 5.497], [8.558, 3.957, 10.017], [3.812, 9.696, 18.137], [8.867, 6.746, 11.209], [1.544, 5.079, 7.451], [6.196, 0.616, 5.582], [3.694, 5.151, 13.012], [3.111, 1.212, 12.8], [10.129, 7.401, 10.256], [0.556, 6.672, 5.724], [9.193, 0.373, 9.871], [0.656, 4.916, 20.054], [10.387, 0.167, 5.85], [2.803, 8.039, 6.229], [2.924, 4.26, 7.22], [4.987, 8.821, 14.227], [10.269, 0.291, 7.46], [5.022, 2.749, 21.473], [8.454, 0.967, 21.967], [6.086, 4.508, 22.906], [5.655, 7.905, 19.178], [1.811, 6.254, 23.883], [9.421, 6.523, 18.999], [10.354, 2.548, 16.497], [2.221, 6.305, 19.98], [2.555, 4.864, 16.975], [5.636, 9.972, 19.104], [3.126, 8.12, 20.296], [8.391, 7.971, 21.902], [9.496, 1.005, 23.661], [5.326, 1.348, 18.295], [0.216, 10.272, 20.173], [6.084, 1.007, 22.914], [8.282, 2.755, 24.008], [3.141, 8.006, 23.845], [6.974, 6.26, 22.288], [1.132, 7.895, 18.957], [7.504, 9.781, 20.225], [1.811, 9.751, 23.887], [4.095, 8.027, 22.065], [6.975, 2.756, 22.289], [1.735, 3.021, 20.054], [8.28, 6.25, 24.003], [4.996, 6.273, 21.542], [7.59, 2.634, 20.211], [0.724, 6.952, 14.412], [9.472, 4.938, 14.91], [9.498, 4.506, 23.648], [1.489, 0.307, 17.751], [3.352, 1.345, 17.542], [3.137, 1.003, 23.834], [0.06, 2.748, 22.945], [7.292, 6.902, 17.347], [6.975, 9.757, 22.291], [8.551, 4.429, 21.879], [2.578, 6.311, 22.029], [8.28, 9.751, 24.014], [0.059, 6.253, 22.947], [0.058, 9.751, 22.956], [6.084, 8.007, 22.915], [0.771, 4.501, 24.721], [4.136, 4.511, 22.06], [3.992, 1.051, 21.999], [7.762, 8.551, 16.161], [9.159, 0.902, 20.064], [9.087, 4.561, 19.876], [8.845, 10.15, 15.388], [9.496, 8.006, 23.657], [7.686, 7.684, 19.251], [3.139, 4.507, 23.833], [3.518, 8.223, 14.051], [2.933, 1.134, 19.93], [2.609, 9.857, 21.992], [10.233, 2.627, 19.955], [9.648, 8.368, 17.255], [2.651, 6.394, 14.183], [5.071, 9.872, 21.196], [0.771, 1.006, 24.73], [10.281, 0.675, 16.727], [7.401, 5.992, 20.293], [4.026, 5.617, 10.388], [7.053, 9.49, 17.778], [1.81, 2.752, 23.881], [0.77, 8.0, 24.728], [8.791, 0.976, 18.082], [2.032, 9.74, 19.641], [8.233, 4.174, 18.06], [10.223, 9.223, 12.866], [2.502, 2.667, 21.994], [9.688, 0.008, 13.826], [3.158, 4.456, 20.277], [8.521, 7.233, 14.84], [1.111, 8.389, 11.604], [0.364, 3.296, 14.702], [9.562, 6.285, 12.564], [3.288, 1.202, 15.578], [4.949, 2.579, 14.062], [4.561, 7.566, 17.368], [3.616, 6.336, 15.963], [5.681, 8.436, 15.686], [7.963, 5.212, 16.287], [0.454, 0.849, 14.612], [1.191, 1.676, 11.092], [3.388, 6.136, 18.396], [8.726, 1.03, 12.966], [2.376, 9.789, 11.076], [6.873, 2.658, 16.076], [7.749, 1.092, 11.085], [7.149, 2.385, 18.127], [5.543, 3.495, 15.436], [5.023, 10.438, 14.122]]}, "structure_after_r2SCAN": {"cell_angstrom": [10.5, 10.5, 30.0], "elements": "O O Si O Si Si Si O O O O Si O O O O O O O Si O Si O Si O Si Si O O Si O Si O O O O O Si O O Si O Si Si O O Si O O O O Si Si O O O Si O Si O O O O O O O O Si O Si Si O O O O O Hf O O Hf Hf Hf O O Hf O O O O O Hf O O Hf Hf Hf Hf O O O O O Hf O Hf O O O Hf O O O O O O O Hf Hf Hf Hf Hf O Hf Hf O O O O O O Hf O O Hf O O O Hf O O Hf O O O V O O In In O O O In O O In O O O O O O In In V O", "tags": "1010111001001001011010101001001001000011101110100000010011100111011000101121211111112112222112121211112112212112222211111121211111112111122111111111111111111111111111", "positions_angstrom": [[3.586, 1.354, 10.135], [4.858, 1.587, 7.738], [4.871, 6.714, 9.605], [4.294, 5.002, 6.817], [0.734, 3.21, 11.37], [2.585, 0.842, 11.324], [9.785, 6.407, 14.221], [9.667, 4.363, 6.221], [8.791, 8.791, 8.365], [2.047, 4.126, 11.145], [9.619, 6.216, 7.884], [8.195, 3.984, 6.842], [2.106, 6.644, 12.038], [8.882, 0.385, 5.27], [7.023, 5.058, 6.486], [10.15, 3.605, 10.236], [2.601, 3.229, 6.005], [2.304, 2.997, 18.199], [7.575, 3.019, 10.874], [2.325, 1.642, 6.106], [0.828, 5.92, 17.342], [7.65, 1.052, 6.116], [2.041, 4.472, 15.176], [9.894, 7.629, 8.621], [5.462, 7.769, 10.638], [5.708, 5.776, 7.074], [1.197, 8.036, 6.345], [4.348, 3.41, 16.782], [0.794, 8.129, 7.942], [0.125, 5.529, 6.791], [6.362, 10.155, 11.342], [8.999, 10.402, 8.37], [2.305, 1.253, 7.709], [6.315, 4.847, 15.357], [0.942, 1.291, 5.363], [7.701, 0.554, 7.668], [5.988, 5.991, 8.661], [3.509, 1.893, 8.616], [6.066, 8.229, 13.158], [7.917, 7.979, 11.39], [3.007, 5.325, 11.592], [0.524, 9.231, 5.492], [6.43, 8.594, 11.615], [0.054, 7.12, 18.103], [0.055, 3.451, 12.788], [8.339, 3.732, 8.439], [4.043, 1.141, 14.184], [3.242, 3.494, 8.625], [4.696, 9.592, 7.182], [5.389, 7.23, 6.412], [7.774, 2.646, 6.063], [4.857, 0.524, 6.481], [4.173, 8.086, 7.09], [8.296, 5.491, 10.443], [3.883, 7.493, 8.583], [3.593, 0.827, 5.497], [8.573, 3.924, 10.02], [3.838, 9.658, 18.226], [8.889, 6.736, 11.223], [1.544, 5.079, 7.451], [6.196, 0.616, 5.582], [3.723, 5.107, 13.018], [3.152, 1.153, 12.84], [10.136, 7.397, 10.26], [0.556, 6.672, 5.724], [9.199, 0.366, 9.876], [0.717, 4.86, 20.162], [10.387, 0.167, 5.85], [2.803, 8.039, 6.229], [2.924, 4.26, 7.22], [5.039, 8.766, 14.28], [10.269, 0.291, 7.46], [5.072, 2.704, 21.603], [8.505, 0.915, 22.078], [6.133, 4.465, 23.027], [5.702, 7.838, 19.259], [1.859, 6.212, 24.003], [9.457, 6.414, 19.114], [10.399, 2.617, 16.572], [2.288, 6.254, 20.086], [2.575, 4.791, 17.05], [5.657, 9.898, 19.206], [3.177, 8.081, 20.392], [8.447, 7.93, 22.029], [9.544, 0.963, 23.781], [5.335, 1.301, 18.476], [0.264, 10.225, 20.268], [6.132, 0.965, 23.034], [8.33, 2.713, 24.128], [3.188, 7.963, 23.965], [7.021, 6.218, 22.408], [1.16, 7.825, 19.066], [7.543, 9.716, 20.326], [1.859, 9.709, 24.007], [4.131, 7.991, 22.18], [7.022, 2.714, 22.409], [1.793, 2.977, 20.169], [8.328, 6.207, 24.124], [5.043, 6.233, 21.662], [7.632, 2.596, 20.333], [0.786, 6.912, 14.458], [9.5, 4.937, 14.934], [9.546, 4.463, 23.768], [1.516, 0.299, 17.823], [3.402, 1.319, 17.62], [3.184, 0.961, 23.954], [0.107, 2.705, 23.065], [7.315, 6.86, 17.432], [7.022, 9.715, 22.412], [8.606, 4.384, 21.995], [2.627, 6.276, 22.148], [8.327, 9.709, 24.134], [0.106, 6.211, 23.068], [0.106, 9.709, 23.076], [6.131, 7.965, 23.035], [0.819, 4.458, 24.841], [4.185, 4.468, 22.183], [4.029, 1.005, 22.114], [7.81, 8.542, 16.264], [9.21, 0.846, 20.167], [9.138, 4.481, 19.988], [8.957, 10.117, 15.507], [9.544, 7.963, 23.777], [7.741, 7.623, 19.345], [3.186, 4.465, 23.953], [3.573, 8.151, 14.13], [2.953, 1.079, 20.052], [2.669, 9.797, 22.133], [10.28, 2.575, 20.091], [9.604, 8.28, 17.457], [2.711, 6.324, 14.228], [5.121, 9.824, 21.317], [0.818, 0.963, 24.85], [10.324, 0.747, 16.81], [7.448, 5.956, 20.415], [4.018, 5.613, 10.388], [7.058, 9.477, 17.858], [1.858, 2.71, 24.001], [0.817, 7.958, 24.848], [8.853, 0.961, 18.184], [2.075, 9.687, 19.698], [8.254, 4.104, 18.171], [10.302, 9.232, 12.983], [2.554, 2.629, 22.118], [9.727, 0.018, 13.909], [3.218, 4.412, 20.394], [8.601, 7.264, 14.922], [1.124, 8.354, 11.664], [0.395, 3.291, 14.716], [9.596, 6.355, 12.603], [3.297, 1.121, 15.646], [4.947, 2.521, 14.158], [4.665, 7.448, 17.427], [3.678, 6.234, 16.027], [5.746, 8.376, 15.732], [8.092, 5.197, 16.418], [0.464, 0.941, 14.656], [1.193, 1.661, 11.199], [3.412, 6.07, 18.463], [8.694, 0.964, 13.04], [2.365, 9.772, 11.11], [6.807, 2.364, 16.197], [7.764, 1.055, 11.112], [7.156, 2.327, 18.256], [5.586, 3.339, 15.566], [5.049, 10.383, 14.19]]}, "run_times": ["melt and quench of 2 cells with the learned potential PET-MAD, 64 runs (166 atoms): 2,128 to 5,548 s each on 4 vCPUs (AMD EPYC, Intel Xeon).", "r²SCAN relaxation, 127 runs (166 atoms): 118 to 1,987 s each on 16 vCPUs (AMD EPYC, Intel Xeon).", "HSE06 single point, 4 runs (166 atoms): 522 to 996 s each on 16 vCPUs (AMD EPYC, Intel Xeon)."]}